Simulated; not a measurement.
{"formula": "NaPd4As3", "space_group": "Imm2", "property": "electric field gradients and quadrupole couplings", "method": {"name": "r²SCAN", "program": "dft", "known_error": "In our tests on 74 crystals, 83 quadrupole couplings of various elements lay typically 10% from the measured ones, and within 25% four times in five, though small ones can be far off."}, "notes": ["The gradients are for atoms at rest. Vzz is the tensor's principal value of largest size. A coupling is the size of eQVzz/h, for the isotope's tabulated quadrupole moment Q (Stone, IAEA, INDC(NDS)-0833, 2021). A site's number counts its element's sites in the structure's order."], "caution": "Some of these results are doubtful; see the notes after them.", "structure": {"cell": {"a": 3.706, "b": 12.255, "c": 6.252}, "sites": [["Na", "2a", 0, 0, 0], ["Pd", "4d", 0, 0.1207, 0.4259], ["Pd", "4d", 0, 0.3299, 0.2785], ["As", "2b", 0, 0.5, 0.0769], ["As", "4d", 0, 0.3028, 0.6718]], "relaxed_in": "r²SCAN", "starting_structure": "a calculated one, made by putting other elements into a structure from the Materials Project or the Crystallography Open Database and relaxing it with the learned potential PET-OMat"}, "values": {"sites": {"Na": {"Vzz_1e21_V_per_m2": 0.32, "asymmetry": 0.49, "isotope": "23Na", "quadrupole_coupling_size_MHz": 0.805, "highest_NQR_line_MHz": 0.418}, "Pd1": {"Vzz_1e21_V_per_m2": null}, "Pd2": {"Vzz_1e21_V_per_m2": null}, "As1": {"Vzz_1e21_V_per_m2": -5.41, "asymmetry": 0.41, "Vzz_axis": "along b", "isotope": "75As", "quadrupole_coupling_size_MHz": 40.7, "highest_NQR_line_MHz": 20.9}, "As2": {"Vzz_1e21_V_per_m2": 5.82, "asymmetry": 0.77, "Vzz_axis": "at 48° to its shortest bond (to Pd)", "isotope": "75As", "quadrupole_coupling_size_MHz": 43.8, "highest_NQR_line_MHz": 24.0}}}, "ground_state": {"method": "r²SCAN", "program": "dft", "energy_above_hull_meV_per_atom": 36, "magnetic_order": "none"}, "notes_on_the_results": {"notes": ["In 10²¹ V/m², Vzz comes out as +3.57 (asymmetry 0.13) at Pd1 and −1.36 (asymmetry 0.86) at Pd2. That isn't given as a value, since it's what is left of large parts that cancel, on which our codes have disagreed.", "By Löwdin's projections, As1's p orbital along the axis of Vzz holds 1.25 electrons, and the two across it 1.21 each on average; As2's p orbital along the axis of Vzz holds 1.13 electrons, and the two across it 1.22 each on average. These counts move charge from anions to cations, so they compare only between sites with like neighbours, and to about 0.03 electron. In our tests an imbalance of under 0.2 electron followed the gradient poorly.", "At Na, a coarser mesh of k-points may change the gradient by up to a quarter, or by 0.04 × 10²¹ V/m² where it is small.", "Where the asymmetry is near 1, Vzz's sign and axis say little."]}, "run_times": {"this_property": ["r²SCAN single point with electric field gradients, 2 runs (8 atoms): 26 s (1,296 k-points) and 52 s (3,000 k-points) on 16 vCPUs (Intel Xeon).", "r²SCAN single point (8 atoms, 648 k-points): 60 s on 4 vCPUs (Intel Xeon).", "Together these used 25 vCPU-minutes."]}}